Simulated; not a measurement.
{"formula": "SrCrO(AsO4)", "space_group": "C2/c", "property": "relaxed structure and formation energy", "method": {"name": "r²SCAN+U (U = 1 eV on Cr)", "program": "dft", "known_error": "On oxides and halides with a U in our tests, it missed measured formation enthalpies by 0.03 eV per atom and volumes by 1% on average. Its competing phases and elements may have used any of our builds. Put on one zero, their energies agreed within 0.13 meV per atom in nine of ten, but about one magnetic run in fifty ended in another state."}, "notes": ["A learned potential took the relaxation's first steps, and DFT finished it. No distortion of lower symmetry was looked for, except any that an order of spins or orbitals brings, so the crystal may be unstable against one.", "The hull is built from a list of measured and predicted phases of these elements, in the same method. Most of those were relaxed by a learned potential and then loosely by DFT, which in a few left the potential's cell as it was.", "The energies of the metals with a U, and of O₂, F₂ and Cl₂, each have a shift that is fitted to measured formation enthalpies.", "A label such as O1 counts that element's sites, in the structure's order.", "The formation energy is relative to fcc Sr (ferromagnetic in r²SCAN, unlike the real metal; the moments lower that metal by about 8 meV per Sr atom), Cr's fitted energy, black As (not its usual form) and O₂'s fitted energy.", "Our list of phases has no other structure of this formula, so none was compared.", "Its gap is called direct or indirect in the zone of the magnetic cell, which is twice as large as the crystal's primitive cell and folds its bands.", "In our tests on oxides, the gap in r²SCAN with a U missed measured ones by 0.5 eV on average, and was about as often too wide as too narrow.", "r²SCAN+U can choose the wrong magnetic order, or give one to a crystal that really has none."], "structure": {"cell": {"a": 6.819, "b": 9.055, "c": 7.138, "beta": 113.54}, "sites": [["Sr", "4e", 0, 0.3276, 0.25], ["Cr", "4a", 0, 0, 0], ["As", "4e", 0, 0.6875, 0.25], ["O", "4e", 0, 0.0666, 0.25], ["O", "8f", 0.1022, 0.2078, 0.6134], ["O", "8f", 0.1838, 0.425, 0.9219]], "relaxed_in": "r²SCAN+U (U = 1 eV on Cr)", "before_relaxation": {"source": "a calculated one from the Alexandria database", "space_group": "C2/c", "cell": {"a": 6.935, "b": 9.211, "c": 7.257, "beta": 113.65}, "sites": [["Sr", "4e", 0, 0.3271, 0.25], ["Cr", "4a", 0, 0, 0], ["As", "4e", 0, 0.6865, 0.25], ["O", "4e", 0, 0.0708, 0.25], ["O", "8f", 0.1024, 0.2083, 0.613], ["O", "8f", 0.1833, 0.4271, 0.9219]]}}, "values": {"formation_energy_eV_per_atom": -2.311, "energy_above_hull_meV_per_atom": 63, "band_gap_eV": 1.8, "gap_is_direct": false, "least_direct_gap_eV": 1.95, "density_g_per_cm3": 4.84, "volume_Å3_per_atom": 12.63, "magnetic_order": "antiferromagnetic", "kind_of_order_is_decided_in_this_method": true, "net_moment_μB_per_formula_unit": 0.0, "dimensions_of_bonding": 3, "is_polar": false, "nearest_neighbours_Å": {"As–O": 1.7, "Cr–O": 1.88, "Sr–O": 2.36}, "neighbours": {"Sr": "9 O (7 at 2.36 to 2.64 and 2 at 3.19 Å) [2 more O at 3.67 Å]", "Cr": "6 O (2 at 1.88, 2 at 2.06 and 2 at 2.11 Å) [CrO₆ octahedron, uneven bonds]", "As": "4 O at 1.70 Å [AsO₄ tetrahedron, angles 106 to 113°]", "O1": "2 Cr at 1.88 Å (143° apart) and 1 Sr at 2.36 Å", "O2": "1 As at 1.70 Å, 1 Cr at 2.06 Å (As–O–Cr 126°) and 2 Sr at 2.51 and 2.64 Å", "O3": "1 As at 1.70 Å, 1 Cr at 2.11 Å (As–O–Cr 140°) and 2 Sr at 2.62 and 3.19 Å"}, "shortest_distances_of_other_pairs_Å": {"Sr–As": 3.26, "Sr–Cr": 3.46, "Cr–Cr": 3.57}, "lowest_mixture_of_other_formulas": [{"formula": "Sr3(AsO4)2", "space_group": "R-3m", "share_of_atoms": 0.406, "formation_energy_eV_per_atom": -2.61, "structure_is_from": "the Materials Project"}, {"formula": "Cr2O3", "space_group": "R-3c", "share_of_atoms": 0.312, "formation_energy_eV_per_atom": -2.375, "structure_is_from": "the Materials Project"}, {"formula": "SrAs2O6", "space_group": "P6_3/mcm", "share_of_atoms": 0.281, "formation_energy_eV_per_atom": -2.033, "structure_is_from": "the Materials Project"}], "energy_above_that_mixture_meV_per_atom": 63}, "notes_on_the_results": {"notes": ["Through its 9 O, Sr shares edges with 4 Sr, 4 Cr and 3 As, and corners with 2 Cr and 2 As. Through its 6 O, Cr shares edges with 4 Sr, and corners with 2 Sr, 2 Cr (Cr–O–Cr 143°) and 4 As. Through its 4 O, As shares edges with 3 Sr, and corners with 2 Sr and 4 Cr.", "Occupations of the d shells' natural orbitals, out of 1 for each spin, with U = 1 eV on Cr: Cr, majority 0.98 × 2, 0.97, 0.32, 0.21 and minority 0.27, 0.17, 0.16, 0.12, 0.06."]}, "run_times": {"relaxation_and_ground_state": ["The learned potential PET-OMat, first guess at the structure, which DFT may not use (16 atoms): 10 s on 4 vCPUs (AMD EPYC).", "r²SCAN+U single point, 2 runs (16 atoms): 13 s (100 k-points, light settings) and 14 s (48 k-points, spin-polarised) on 4 vCPUs (AMD EPYC).", "r²SCAN+U single point, 16 runs (spin-polarised): from 7 s (16 atoms, 96 k-points, light settings) to 21 s (32 atoms, 48 k-points, light settings) on 16 vCPUs (AMD EPYC), summing to 3.6 min.", "r²SCAN+U relaxation, 2 runs (spin-polarised): 16 s (32 atoms, 24 k-points, 5 steps) and 18 s (16 atoms, 100 k-points, 6 steps) on 16 vCPUs (AMD EPYC).", "r²SCAN+U single point with band energies, 3 runs (32 atoms, 100 k-points, spin-polarised): from 19 s (bands at 17 k-points) to 47 s (bands at 71 k-points) on 16 vCPUs (AMD EPYC), summing to 1.9 min.", "Together these used 99 vCPU-minutes."]}}